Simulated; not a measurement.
{"material": "amorphous Nb₀.₉La₀.₁O₂.₄ on GaN", "family": "amorphous insulators on GaN and silicon carbide", "design": {"channel": "GaN", "host": "Nb", "guest": "La", "share": 0.1, "nitrogen": 0}, "what": "one cell of amorphous Nb₀.₉La₀.₁O₂.₄", "formula": "La3Nb27O72", "method": "Quenched from the melt with the learned potential PET-MAD, which also gave the vibrations, and relaxed with its cell in r²SCAN (our DFT code). The gap with vibrations is from one snapshot, so its difference from the gap at rest is noisy. A gap is at Γ. It passes over one filled level for every 20 anions, and up to as many empty ones that are spread over fewer than ten atoms. Our DFT code is version 0.2.0, and VASP is version 6.6.1, in our patched build r10. PET-MAD gives forces in two ways, as the gradient of its energy and by a quicker direct prediction, which needn't agree with it. This cell was quenched with the gradient, and the glasses in the method's own check against measurements with the direct forces. The optical permittivity is from r²SCAN in VASP.", "check_against_measurements": {"summary": "Barriers for holes were compared with 18 photoemission values from three groups, mostly of simple oxides on GaN. A change of insulator within one group's values was 0.63 eV off, against 1.03 eV for predicting no change, but among the metal oxides alone it was hardly better than predicting no change. Barriers for electrons failed the same check (1.6 eV off, no better than no change), and oxynitrides, the interface's own dipole and the other properties are unchecked.", "properties": {"barrier for holes": {"bar": "missed, with an error in a change of 0.63 eV, where 0.5 was allowed and predicting no change gives 1.03", "least_change_taken_as_resolved": "0.65 eV"}}, "failed": {"barrier for electrons": "an error in a change of 1.63 eV, against a bar of 0.50 and 1.60 for predicting no change"}}, "known_limit": "Against 12 measured cases on GaN and SiC, ten of this method's conduction edges were within about 0.8 eV, as often high as low. MgO's was about 3 eV too low, and that of an oxide of Al and Ti 1.5 eV too high. So a change in the barrier for electrons between insulators was no better than predicting none.", "caveats": ["By our own rule, a cell is partly crystallised if its cations' strongest Bragg peak is over half a perfect crystal's. Glassy ones have 0.15 to 0.4 of it, and some lie between.", "The hybrid's gaps of these glasses can miss those of real films by about 2 eV either way. Silica's is 9.9 eV against a measured 8.9 (Afanas'ev and Stesmans, 2000), and MgO's barriers on GaN are 2.3 eV for holes and 0.1 for electrons, against a measured 1.2 and 2.8 (Supardan and colleagues, 2019)."], "quench_ps": 14.4, "partly_crystallised": false, "density_g_cm3": 4.166, "optical_permittivity_zz": 4.266, "gap_ev": {"r2scan": 3.618, "hse06": 4.653, "dielectric_dependent_pbe0": 5.272, "dielectric_dependent_pbe0_with_vibrations": 5.033}, "cations": {"La": {"anions_around": 7.667, "median_bond_angstrom": 2.532}, "Nb": {"anions_around": 5.481, "median_bond_angstrom": 1.953}}, "largest_force_left_ev_angstrom": 0.106, "structure_from_learned_potential": {"lattice_angstrom": [[11.873, 0.0, 0.0], [0.0, 11.873, 0.0], [0.0, 0.0, 11.873]], "sites_fractional": [["O", 0.7003, 0.5268, 0.6233], ["O", 0.0497, 0.702, 0.8683], ["O", 0.2707, 0.8057, 0.3004], ["O", 0.0912, 0.8729, 0.6815], ["Nb", 0.4556, 0.993, 0.0647], ["O", 0.3249, 0.5895, 0.2149], ["O", 0.4692, 0.5293, 0.6226], ["O", 0.0692, 0.7136, 0.5091], ["O", 0.253, 0.031, 0.371], ["Nb", 0.8052, 0.2827, 0.9062], ["La", 0.0354, 0.304, 0.1206], ["Nb", 0.0332, 0.0922, 0.8812], ["O", 0.2149, 0.3973, 0.2191], ["O", 0.0294, 0.9565, 0.455], ["Nb", 0.4397, 0.863, 0.7959], ["O", 0.6433, 0.1001, 0.3022], ["O", 0.7736, 0.8796, 0.2357], ["Nb", 0.7434, 0.7198, 0.2147], ["O", 0.1194, 0.7201, 0.1659], ["O", 0.2752, 0.8371, 0.794], ["O", 0.4578, 0.2749, 0.6075], ["O", 0.0769, 0.2073, 0.7652], ["O", 0.4664, 0.7209, 0.7519], ["O", 0.4399, 0.3798, 0.2339], ["Nb", 0.3072, 0.3327, 0.3353], ["O", 0.6966, 0.0683, 0.6184], ["Nb", 0.9565, 0.6313, 0.4185], ["Nb", 0.0884, 0.2482, 0.6171], ["O", 0.6986, 0.9226, 0.4566], ["O", 0.0946, 0.964, 0.2361], ["O", 0.6984, 0.7295, 0.0633], ["O", 0.9388, 0.3921, 0.9194], ["O", 0.8562, 0.8917, 0.6535], ["O", 0.3966, 0.3613, 0.0101], ["Nb", 0.3313, 0.9048, 0.4024], ["Nb", 0.1568, 0.5659, 0.1946], ["O", 0.5886, 0.9239, 0.7424], ["La", 0.5552, 0.1409, 0.728], ["Nb", 0.694, 0.5856, 0.9832], ["Nb", 0.7055, 0.9131, 0.6191], ["O", 0.5299, 0.5623, 0.0587], ["O", 0.9912, 0.1515, 0.2725], ["Nb", 0.5152, 0.25, 0.9754], ["O", 0.8482, 0.6069, 0.9543], ["O", 0.6693, 0.3221, 0.3007], ["Nb", 0.589, 0.6218, 0.6806], ["Nb", 0.1132, 0.8399, 0.8595], ["Nb", 0.3728, 0.3968, 0.6189], ["Nb", 0.0922, 0.094, 0.3719], ["O", 0.0046, 0.1729, 0.4896], ["O", 0.1284, 0.498, 0.8382], ["O", 0.0566, 0.126, 0.0241], ["O", 0.4667, 0.1475, 0.1337], ["O", 0.6038, 0.301, 0.1119], ["O", 0.8786, 0.6643, 0.2801], ["O", 0.5139, 0.3009, 0.8334], ["O", 0.8347, 0.2737, 0.0728], ["O", 0.9867, 0.937, 0.8804], ["O", 0.89, 0.5186, 0.4931], ["O", 0.1831, 0.0961, 0.5933], ["O", 0.7714, 0.3482, 0.7621], ["O", 0.6383, 0.6067, 0.8355], ["Nb", 0.5444, 0.2247, 0.2558], ["Nb", 0.7489, 0.3842, 0.1632], ["O", 0.1872, 0.2305, 0.3669], ["Nb", 0.1844, 0.8655, 0.1674], ["O", 0.4594, 0.8743, 0.9504], ["O", 0.6401, 0.7514, 0.6111], ["O", 0.4841, 0.9267, 0.3757], ["O", 0.3252, 0.9538, 0.1368], ["O", 0.3342, 0.4267, 0.4529], ["O", 0.728, 0.5435, 0.167], ["O", 0.1746, 0.309, 0.9726], ["O", 0.8849, 0.155, 0.8592], ["O", 0.278, 0.5385, 0.0188], ["O", 0.0816, 0.5613, 0.3332], ["O", 0.6713, 0.1986, 0.924], ["O", 0.6198, 0.753, 0.3013], ["O", 0.872, 0.7622, 0.477], ["O", 0.332, 0.4066, 0.7729], ["Nb", 0.2469, 0.4237, 0.9093], ["Nb", 0.9727, 0.5408, 0.8687], ["O", 0.058, 0.5031, 0.0954], ["O", 0.4246, 0.215, 0.3577], ["O", 0.5686, 0.9423, 0.1521], ["O", 0.9091, 0.5404, 0.7335], ["Nb", 0.9872, 0.8443, 0.5527], ["O", 0.9753, 0.3554, 0.6206], ["Nb", 0.639, 0.927, 0.3111], ["Nb", 0.4067, 0.4945, 0.1176], ["O", 0.1742, 0.023, 0.8193], ["La", 0.8247, 0.2151, 0.3833], ["O", 0.468, 0.0998, 0.9295], ["O", 0.8752, 0.3659, 0.2568], ["O", 0.3892, 0.0059, 0.7101], ["O", 0.214, 0.3355, 0.602], ["Nb", 0.2343, 0.9765, 0.6745], ["O", 0.168, 0.866, 0.0055], ["O", 0.7179, 0.4268, 0.9875], ["O", 0.2911, 0.8747, 0.5508], ["Nb", 0.8224, 0.4193, 0.6253], ["O", 0.7648, 0.3134, 0.5319]]}, "structure_after_r2scan": {"lattice_angstrom": [[11.543, -0.413, 0.151], [-0.413, 11.572, 0.007], [0.151, 0.007, 12.184]], "sites_fractional": [["O", 0.7011, 0.517, 0.6723], ["O", 0.0399, 0.7207, 0.8341], ["O", 0.2404, 0.8031, 0.3047], ["O", 0.1161, 0.8976, 0.6781], ["Nb", 0.4623, 0.9965, 0.075], ["O", 0.3197, 0.5805, 0.2251], ["O", 0.4681, 0.5443, 0.6168], ["O", 0.0492, 0.6913, 0.5469], ["O", 0.259, 0.0509, 0.3361], ["Nb", 0.8097, 0.283, 0.9078], ["La", 0.0215, 0.272, 0.1329], ["Nb", 0.0697, 0.1187, 0.8922], ["O", 0.1976, 0.3777, 0.2373], ["O", 0.1128, 0.9248, 0.4513], ["Nb", 0.4601, 0.891, 0.7929], ["O", 0.6374, 0.0929, 0.3186], ["O", 0.7769, 0.8757, 0.2395], ["Nb", 0.7401, 0.7168, 0.209], ["O", 0.1103, 0.7003, 0.1535], ["O", 0.2915, 0.8644, 0.7968], ["O", 0.4375, 0.2869, 0.6135], ["O", 0.0421, 0.1971, 0.7332], ["O", 0.4768, 0.7447, 0.7439], ["O", 0.4268, 0.3662, 0.2369], ["Nb", 0.2966, 0.33, 0.3541], ["O", 0.7389, 0.0797, 0.5759], ["Nb", 0.9463, 0.6339, 0.4184], ["Nb", 0.0757, 0.237, 0.5943], ["O", 0.68, 0.9037, 0.4517], ["O", 0.0779, 0.9489, 0.2352], ["O", 0.7129, 0.7242, 0.0579], ["O", 0.9321, 0.4081, 0.9081], ["O", 0.8765, 0.8928, 0.6394], ["O", 0.3945, 0.3664, 0.0018], ["Nb", 0.3092, 0.9151, 0.3937], ["Nb", 0.147, 0.5496, 0.2023], ["O", 0.6175, 0.9468, 0.7214], ["La", 0.605, 0.185, 0.6954], ["Nb", 0.6876, 0.5792, 0.9771], ["Nb", 0.7244, 0.9199, 0.6031], ["O", 0.5274, 0.561, 0.0723], ["O", 0.982, 0.1403, 0.2857], ["Nb", 0.5339, 0.2802, 0.9593], ["O", 0.8371, 0.6018, 0.9171], ["O", 0.6637, 0.3226, 0.3194], ["Nb", 0.5862, 0.6282, 0.6931], ["Nb", 0.12, 0.8615, 0.8524], ["Nb", 0.3569, 0.4088, 0.6231], ["Nb", 0.0906, 0.0742, 0.3692], ["O", 0.997, 0.1039, 0.4983], ["O", 0.1384, 0.5214, 0.8586], ["O", 0.0938, 0.1091, 0.0369], ["O", 0.4448, 0.1132, 0.1881], ["O", 0.6003, 0.2824, 0.1283], ["O", 0.8604, 0.6497, 0.2884], ["O", 0.5184, 0.3116, 0.8172], ["O", 0.8251, 0.2848, 0.0744], ["O", 0.0012, 0.9621, 0.869], ["O", 0.8551, 0.5247, 0.4931], ["O", 0.2111, 0.1235, 0.5968], ["O", 0.7895, 0.3134, 0.7499], ["O", 0.6072, 0.6133, 0.852], ["Nb", 0.5324, 0.2168, 0.2746], ["Nb", 0.7482, 0.373, 0.1838], ["O", 0.1666, 0.2312, 0.411], ["Nb", 0.1705, 0.8545, 0.162], ["O", 0.4915, 0.9038, 0.9385], ["O", 0.6668, 0.7456, 0.6177], ["O", 0.4645, 0.9119, 0.3518], ["O", 0.3288, 0.9137, 0.1245], ["O", 0.3264, 0.4376, 0.4576], ["O", 0.7356, 0.5298, 0.1494], ["O", 0.1522, 0.2911, 0.9273], ["O", 0.9117, 0.1685, 0.9113], ["O", 0.2589, 0.5185, 0.0426], ["O", 0.0735, 0.5676, 0.3434], ["O", 0.6689, 0.1865, 0.9025], ["O", 0.6044, 0.7383, 0.2832], ["O", 0.9051, 0.7936, 0.4444], ["O", 0.3358, 0.4302, 0.7804], ["Nb", 0.2459, 0.4225, 0.9108], ["Nb", 0.9783, 0.5521, 0.8415], ["O", 0.0405, 0.473, 0.1191], ["O", 0.4169, 0.2244, 0.3864], ["O", 0.5857, 0.9477, 0.1479], ["O", 0.9407, 0.5127, 0.7043], ["Nb", 0.013, 0.843, 0.5557], ["O", 0.942, 0.3178, 0.5531], ["Nb", 0.6301, 0.9192, 0.3068], ["Nb", 0.3984, 0.485, 0.1288], ["O", 0.2016, 0.0565, 0.8182], ["La", 0.8193, 0.2063, 0.4183], ["O", 0.4574, 0.1307, 0.9782], ["O", 0.8764, 0.3478, 0.2683], ["O", 0.4225, 0.0385, 0.7156], ["O", 0.1905, 0.3581, 0.6156], ["Nb", 0.2635, 0.0048, 0.6709], ["O", 0.1522, 0.862, 0.0012], ["O", 0.68, 0.4077, 0.9601], ["O", 0.3181, 0.9087, 0.5491], ["Nb", 0.8104, 0.415, 0.6202], ["O", 0.7074, 0.3129, 0.549]]}, "run_times": ["r²SCAN and HSE06 on the channel's crystal in our DFT code (4 atoms): 11 s on 16 vCPUs (Intel Xeon).", "melt and quench of the insulator on the channel with PET-MAD, 10 runs (279 atoms): 1,283 to 3,893 s each on 16 vCPUs (AMD EPYC).", "r²SCAN relaxation of the stack in our DFT code, 10 runs (369 atoms): 440 to 789 s each on 16 vCPUs (AMD EPYC, Intel Xeon).", "melt, quench and vibrations of the glass with PET-MAD, on its energy's gradient, 6 runs (102 atoms): 3,290 to 3,600 s each on 4 vCPUs (AMD EPYC).", "r²SCAN relaxation of the glass in our DFT code, 6 runs (102 atoms): 202 to 603 s each on 16 vCPUs (AMD EPYC, Intel Xeon).", "levels of the glass in our DFT code, once with HSE06 and twice with dielectric-dependent PBE0, 6 runs (102 atoms): 276 to 390 s each on 16 vCPUs (AMD EPYC)."]}